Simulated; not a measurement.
{"formula": "CaTe", "space_group": "Fm-3m", "property": "the gap, split-off energies, and Rashba and valley splittings of an insulator", "method": {"name": "a study of the band edges with spin–orbit coupling, starting from the crystal as relaxed in r²SCAN+rVV10", "program": "dft", "settings": {"functional": "r2SCAN"}, "run_in": "r²SCAN with spin–orbit coupling", "as_run": ["The DFT code calculated the crystal again in r²SCAN with spin–orbit coupling, self-consistently and with no atom moved."], "in_general": "The DFT code finds the band edges self-consistently with spin–orbit coupling, on the ground state's structure. A Rashba or other linear coefficient is half the slope at which the spins' branches part, from where time reversal joins them. In r²SCAN, split-off energies lie typically 5% under the measurements in Carrier and Wei (arXiv:cond-mat/0403409). One giant Rashba splitting matches Sakano's photoemission (arXiv:1205.3005). The gaps are too narrow. The DFT code gives the levels and spins. Our own scripts take their differences and slopes, and take the crystal field out of a split-off energy by Hopfield's model."}, "notes": ["The DFT code calculated the crystal again in r²SCAN with spin–orbit coupling, self-consistently and with no atom moved.", "The crystal has an inversion, which with time reversal keeps every level twofold, so no band's spins are split."], "values": {"band_gap_with_spin–orbit_coupling_in_r²SCAN_in_eV": 1.64, "split-off_energy_of_the_valence_edge_in_r²SCAN_in_eV": 0.878, "spin_splitting_at_the_valence_edge_in_r²SCAN_in_meV": 0, "linear_coefficient_of_the_valence_edge's_spin_splitting_in_r²SCAN_in_eV_Å": 0, "share_of_Rashba's_pattern_in_the_valence_edge's_spins_in_r²SCAN_in_%": 0, "share_of_the_valence_edge's_spins_on_one_axis_in_r²SCAN_in_%": null, "overall_share_of_the_valence_edge's_spins_on_one_axis_in_r²SCAN_in_%": null, "split-off_energy_of_the_conduction_edge_in_r²SCAN_in_eV": null, "spin_splitting_at_the_conduction_edge_in_r²SCAN_in_meV": 0, "linear_coefficient_of_the_conduction_edge's_spin_splitting_in_r²SCAN_in_eV_Å": 0, "share_of_Rashba's_pattern_in_the_conduction_edge's_spins_in_r²SCAN_in_%": 0, "share_of_the_conduction_edge's_spins_on_one_axis_in_r²SCAN_in_%": null, "overall_share_of_the_conduction_edge's_spins_on_one_axis_in_r²SCAN_in_%": null, "valley_splitting_of_the_valence_edge_in_r²SCAN_in_meV": 0}, "structure": {"cell": {"a": 6.348}, "sites": [["Ca", "4a", 0, 0, 0], ["Te", "4b", 0.5, 0.5, 0.5]], "relaxed_in": "r²SCAN+rVV10", "starting_structure": "a measured one from the Crystallography Open Database"}, "notes_on_the_results": {"notes": ["Band gap with the coupling: 1.64 eV, indirect, from Γ to X, against 1.92 eV without it.", "Without the coupling, the valence edge at Γ is a threefold level. With it, the edge there is fourfold, counting spins, and a twofold level lies 878 meV lower, which is the split-off energy.", "Without the coupling, the conduction edge isn't a threefold level that lies clear of the other bands, so it gets no split-off energy."]}, "run_times": {"this_calculation": ["r²SCAN single point, 2 runs (2 atoms): 1 s (5×5×5 k-mesh) and 1 s (9×9×9 k-mesh) on 4 vCPUs (AMD EPYC).", "r²SCAN single point with band energies, 4 runs (2 atoms, 5×5×5 k-mesh): from 1 s (bands at 48 k-points) to 2 s (bands at 4 k-points) on 4 vCPUs (AMD EPYC), summing to 5 s.", "r²SCAN+SOC single point with band energies (2 atoms, 5×5×5 k-mesh, with a search for the band edges over many further k-points): 12 s on 4 vCPUs (Intel Xeon).", "Together these used 76 vCPU-seconds."]}}